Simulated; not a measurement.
{"formula": "SnWO4", "space_group": "Pnna", "property": "Seebeck coefficient against doping and temperature", "of": {"carriers": "electrons"}, "method": {"name": "Boltzmann equation at a constant relaxation time, on r²SCAN's bands with spin–orbit coupling", "program": "The DFT code and BoltzTraP2 26.3.1", "known_error": "In our only tests with gaps over 1 eV in r²SCAN, on three oxides and TiCoSb, whose gaps reach 2.2 eV, it fell short of all 14 measured coefficients, typically by a third. Our checks add no k-points between the lines that a note describes, so a value can occasionally be off by several times what they show, above all where many bands cross near an edge, as in a supercell."}, "notes": ["Each mass is that of one parabolic band with as many electrons and the same conductivity or Seebeck coefficient.", "While one sign of carrier conducts, the coefficient depends on how the relaxation time changes with energy, and not on its length. The second set of values has scattering in proportion to the density of states, which in doped crystals missed measurements by more, nearly always falling short, and sometimes had the wrong sign.", "The highest power factor is sought among the dopings of 10¹⁷ to 10²¹ per cm³ that give the coefficient the carriers' own sign, and leave the Fermi level within 0.5 eV of the gap.", "Doping only moves the Fermi level in the static crystal's bands, which is crude at 10²¹ per cm³. Phonon drag and polarons are left out, and whether the crystal can be so doped or so heated isn't calculated.", "The remaining notes are on the crystal's structure and ground state.", "The gap in r²SCAN is typically 20 to 30% too narrow, by our tests."], "caution": "Some of these results are doubtful; see the notes after them.", "values": {"net_doping_per_cm3": [1e+18, 1e+19, 1e+20, 1e+21], "seebeck_coefficient_microvolt_per_K": {"300 K": [-614, -415, -220, -64], "600 K": [-687, -489, -292, -108], "900 K": [-721, -528, -330, -138]}, "seebeck_coefficient_with_scattering_by_density_of_states_microvolt_per_K": {"300 K": [-599, -401, -206, -58], "600 K": [-672, -474, -277, -99], "900 K": [-707, -511, -313, -120]}, "seebeck_coefficient_by_axis_microvolt_per_K": {"a": {"300 K": [-618, -420, -224, -61], "600 K": [-687, -488, -291, -104], "900 K": [-719, -525, -327, -132]}, "b": {"300 K": [-638, -441, -251, -48], "600 K": [-709, -511, -313, -137], "900 K": [-554, -603, -410, -250]}, "c": {"300 K": [-603, -405, -210, -71], "600 K": [-688, -490, -294, -118], "900 K": [-727, -535, -338, -148]}}, "conductivity_over_relaxation_time_1e18_per_ohm_m_s": {"300 K": [0.019, 0.19, 1.9, 16], "600 K": [0.017, 0.17, 1.7, 16], "900 K": [0.017, 0.16, 1.6, 15]}, "conductivity_over_relaxation_time_by_axis_1e18_per_ohm_m_s": {"a": {"300 K": [0.04, 0.4, 3.9, 35], "600 K": [0.037, 0.37, 3.6, 34], "900 K": [0.035, 0.34, 3.4, 32]}, "b": {"300 K": [0.00018, 0.0018, 0.018, 0.2], "600 K": [0.00019, 0.0019, 0.019, 0.19], "900 K": [0.00025, 0.0022, 0.022, 0.26]}, "c": {"300 K": [0.018, 0.18, 1.7, 14], "600 K": [0.015, 0.15, 1.5, 15], "900 K": [0.015, 0.15, 1.5, 14]}}, "undoped_seebeck_coefficient_microvolt_per_K": {"900 K": -249}, "undoped_seebeck_coefficient_with_scattering_by_density_of_states_microvolt_per_K": {"900 K": -598}, "undoped_seebeck_coefficient_by_axis_microvolt_per_K": {"a": {"900 K": -438}, "b": {"900 K": 962}, "c": {"900 K": -201}}, "undoped_conductivity_over_relaxation_time_1e18_per_ohm_m_s": {"900 K": 0.0018}, "undoped_conductivity_over_relaxation_time_by_axis_1e18_per_ohm_m_s": {"a": {"900 K": 0.0033}, "b": {"900 K": 0.00045}, "c": {"900 K": 0.0017}}, "undoped_carriers_of_each_sign_per_cm3": {"900 K": 7.1e+16}, "fermi_level_above_the_conduction_band_bottom_eV": {"300 K": [-0.13, -0.07, -0.01, 0.13], "600 K": [-0.31, -0.19, -0.06, 0.12], "900 K": [-0.5, -0.32, -0.13, 0.1]}, "conductivity_mass_in_electron_masses": {"300 K": [1.5, 1.5, 1.5, 1.7], "600 K": [1.6, 1.6, 1.6, 1.7], "900 K": [1.7, 1.7, 1.7, 1.8]}, "seebeck_mass_in_electron_masses": {"300 K": [2.5, 2.5, 2.4, 2.2], "600 K": [2.2, 2.2, 2.2, 2.0], "900 K": [2.0, 2.0, 2.0, 1.8]}, "highest_power_factor_over_relaxation_time_1e10_W_per_m_K2_s": {"300 K": 9.7, "600 K": 21, "900 K": 31}, "doping_at_that_power_factor_per_cm3": {"300 K": 2e+20, "600 K": 5e+20, "900 K": 7e+20}, "seebeck_coefficient_at_that_power_factor_microvolt_per_K": {"300 K": -164, "600 K": -160, "900 K": -172}, "gap_of_these_bands_eV": 1.47}, "structure": {"cell": {"a": 5.629, "b": 11.713, "c": 5.018}, "sites": [["Sn", "4c", 0.25, 0, 0.2132], ["W", "4d", 0.6616, 0.25, 0.25], ["O", "8e", 0.0965, 0.1049, 0.8988], ["O", "8e", 0.1311, 0.7036, 0.999]], "relaxed_in": "r²SCAN", "starting_structure": "a measured one from the Crystallography Open Database"}, "ground_state": {"method": "r²SCAN", "program": "dft", "energy_above_hull_meV_per_atom": 2, "magnetic_order": "none"}, "notes_on_the_results": {"notes": ["The bands have a gap of 1.47 eV, against a gap of 1.54 eV without spin–orbit coupling.", "Within 0.3 eV of their bottom, the conduction bands have minima at a point near k = (0, 0.5, 0.14) (2 valleys). Here k is in the reciprocal axes of the conventional cell. Valleys with a barrier of under 15 meV between them count as one. Where two bands cross, the interpolation can make the crossing look like a valley.", "The sums count the calculated bands' states within 1.2 eV of the band edges, with BoltzTraP2's limit on the Fermi function's argument (fd._FD_XMAX) set to 60. For the second set, our script finds the mean squared velocity at each energy in bins of 0.005 meV, on up to eight randomly shifted k-meshes.", "BoltzTraP2 interpolated the bands from 747 k-points that symmetry leaves distinct, and misses further points near the edges by about 1 meV. The crystal's lattice planes lie up to 11.7 Å apart, so each k-point near a band edge was put on a line of 16 across the zone, at right angles to those planes. As a check, the sums were repeated with lines of half as many, and with a Fourier series that is smoother from one line to the next, each time with other random shifts. That changes the given tables of Seebeck coefficients and conductivities by 4% or less, with a coefficient's size taken as at least 86 μV/K and at most 500.", "The undoped values hang on the gap, and the coefficient above all on the assumption that electrons and holes have the same relaxation time. At 900 K they hold only for a perfect crystal, since a real one's defects can outnumber so few carriers. At 300 and 600 K so few carriers cross the gap that they aren't given.", "The values without an axis are for grains of all orientations side by side. It can conduct under 5% as well along b as it does at best, so the coefficient there is of little use, and a few carriers of the other sign can set it."]}, "run_times": {"this_property": ["r²SCAN+SOC single point with band energies, 6 runs (24 atoms, 24 k-points): from 27 s (bands at 33 k-points) to 4.4 min (bands at 178 k-points) on 16 vCPUs, summing to 13 min.", "BoltzTraP2, band interpolation and Boltzmann transport, 3 runs (24 atoms, 10 bands): from 11 s (405 irreducible k-points) to 18 s (747 irreducible k-points) on 4 vCPUs (Intel Xeon), summing to 45 s.", "BoltzTraP2, band interpolation and search for valleys (24 atoms, 10 bands, 220 irreducible k-points): 2 s on 4 vCPUs (AMD EPYC).", "Together these used 3.5 vCPU-hours."]}}